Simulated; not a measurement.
{"formula": "Cs8Br3Cl4F", "space_group": "C2/m", "property": "refractive index and optical absorption", "method": {"name": "r²SCAN+rVV10 by independent particles, moved to HSE06's gap, without excitons, local fields, phonons or spin–orbit coupling", "program": "dft", "known_error": "In our tests on 54 crystals with direct gaps over 1.2 eV, it missed the refractive index measured below the gap by 3% on average, while Abbe numbers were about a quarter too high, and absorption near the edge was often only half the measured."}, "notes": ["The onsets rest on HSE06's gap, which is too narrow in such halides, and leave out excitons, which lower a real edge and so take back part of that error. In our tests on five, that gap lay from 1.5 eV under the measured edge of absorption to 0.3 above it.", "The remaining notes are on the crystal's structure and ground state.", "The gap of a halide in r²SCAN+rVV10 is typically 25 to 35% too narrow, by our tests."], "values": {"refractive_index_at_long_wavelengths": 1.59, "electronic_permittivity": 2.53, "refractive_index_at_589_nm": 1.61, "birefringence_at_long_wavelengths": 0.002, "birefringence_at_589_nm": 0.002, "abbe_number": 44, "onset_of_direct_absorption_at_1_per_μm_eV": 5.91, "onset_above_band_gap_eV": 0.14, "onset_of_direct_absorption_at_10_per_μm_eV": 6.43, "direct_absorption_at_589_nm_per_μm": 0, "efficiency_of_an_ideal_solar_cell_0.5_μm_thick_by_direct_absorption_percent": 0.0}, "structure": {"cell": {"a": 16.999, "b": 9.83, "c": 9.79, "beta": 125.2}, "sites": [["Cs", "4i", 0.2571, 0, 0.7489], ["Cs", "4i", 0.2545, 0, 0.2635], ["Cs", "8j", 0.004, 0.2727, 0.2392], ["Br", "2a", 0, 0, 0], ["Br", "4e", 0.25, 0.25, 0], ["Cl", "2c", 0, 0, 0.5], ["Cl", "2d", 0, 0.5, 0.5], ["Cl", "4f", 0.25, 0.25, 0.5], ["F", "2b", 0, 0.5, 0]], "relaxed_in": "r²SCAN+rVV10", "starting_structure": "a calculated one from the Alexandria database"}, "ground_state": {"method": "r²SCAN+rVV10", "program": "dft", "energy_above_hull_meV_per_atom": 71, "magnetic_order": "none"}, "notes_on_the_results": {"notes": ["Every transition is moved up by 0.78 eV, which makes the least direct gap 5.77 eV, as in HSE06. That is also its band gap. The calculated cell is nearly 4 copies of a smaller one, whose bands it folds together, so the least direct gap here may be an indirect gap of that smaller cell.", "The transition across r²SCAN+rVV10's least direct gap, at Γ in this cell's folded zone, is weak: its Kane energy 2|p|²/m is 0.62 eV, as a mean over polarisations. The first transition at that point whose mean Kane energy is 1 eV or more lies 0.17 eV higher.", "The polarisations' onsets lie close together: their spread, from where one reaches 1 per μm to where all do, is 0.08 eV.", "Up to 13 eV, the mean ε₂, smoothed by 0.1 eV, has peaks of 2.5 at 8.2 eV, 3.5 at 9.7 eV and 2.6 at 10.8 eV."]}, "run_times": {"this_property": ["HSE06 single point (16 atoms, 2×2×2 k-mesh): 14 s on 32 vCPUs (Intel Xeon).", "r²SCAN+rVV10 single point with independent-particle optics (16 atoms, 3×3×3 k-mesh, 175 bands, k·p interpolation between the k-points): 1.9 min on 4 vCPUs (Intel Xeon).", "r²SCAN+rVV10 single point with independent-particle optics (16 atoms, 3×3×3 k-mesh, 1 k-point for the optics, 58 empty bands): 69 s on 4 vCPUs (Intel Xeon).", "Together these used 19 vCPU-minutes."]}}